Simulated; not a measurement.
{"formula": "Ca2In", "space_group": "P6_3/mmc", "property": "Bader charges", "method": {"name": "r²SCAN, with Bader's analysis of the density", "program": "our DFT code", "known_error": "In our tests on over 100 crystals, our DFT code's and VASP's mean charges of an element differed by 0.01 e in the median, and by about 0.3 e at most, in perchlorates, where our DFT code's match a calculation with all the electrons."}, "notes": ["A Bader charge is not an oxidation state: in a salt it's usually smaller, and in an alloy it also counts how the atoms share the space.", "Our own script averages the atoms' charges, and gives any maximum of the density on a bond between two like atoms of a non-metal or metalloid to those atoms.", "Electrons between the atoms, as in an electride, count as an atom's unless the density has a maximum there."], "structure": {"cell": {"a": 5.547, "c": 7.137}, "sites": [["Ca", "2a", 0, 0, 0], ["Ca", "2c", "1/3", "2/3", 0.25], ["In", "2d", "1/3", "2/3", 0.75]], "relaxed_in": "r²SCAN", "starting_structure": "a calculated one from the Alexandria database"}, "values": {"mean_charges_e": {"Ca": 1.25, "In": -2.5}, "mean_basin_volumes_Å3": {"Ca": 17.6, "In": 59.8}}, "ground_state": {"method": "r²SCAN", "program": "our DFT code", "energy_above_hull_meV_per_atom": 26, "magnetic_order": "none"}, "notes_on_the_results": {"notes": ["The remaining notes are on the crystal's structure and ground state.", "The crystal lies 26 meV per atom above another structure of this formula, a measured one (COD 7222694) in space group Pnma."]}, "run_times": {"this_property": ["Our DFT code, r²SCAN single point with Bader charges (6 atoms, 567 k-points): 11 s on 4 vCPUs (Intel Xeon)."]}}